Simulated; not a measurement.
{"material": "amorphous Sn₃₈Ga₃₂In₃₀ oxide", "nominal_atomic_percent": {"Ga": 11.9, "In": 11.15, "O": 62.83, "Sn": 14.13}, "how_its_cells_were_made": "The learned potential PET-MAD-S 1.6 cooled 6 melts of about 100 atoms (starting temperature 3300 to 4100 K) at 73 to 91 K/ps, with its pressure corrected to DFT's, to 45% of their starting temperature, and then to 300 K in a few ps. VASP, in r²SCAN+rVV10 without spin, then relaxed each glass's atoms and volume at 0 K. Springs kept the hot anions from pairing. So fast a quench leaves more disorder than a real glass has, and the composition may really crystallise or unmix.", "cell": "Number 6 of 6. One cell's values scatter about the glass's.", "atoms_in_the_cell": {"Ga": 12, "In": 12, "O": 64, "Sn": 14}, "structure": {"method": "A learned potential's quench, last relaxed in r²SCAN+rVV10 by our DFT code.", "cubic_cell_side_angstrom": 10.872, "positions_angstrom": {"Ga": [[9.55, 4.78, 10.83], [9.8, 8.22, 10.79], [0.07, 5.47, 6.56], [7.58, 1.03, 10.34], [3.98, 2.67, 5.89], [6.76, 9.48, 5.45], [7.47, 5.55, 5.77], [1.05, 5.86, 9.59], [3.93, 8.68, 6.91], [2.38, 3.06, 8.92], [10.3, 2.86, 5.32], [5.02, 4.47, 3.75]], "In": [[0.31, 8.69, 7.69], [0.07, 0.55, 0.03], [5.74, 0.47, 7.91], [3.67, 10.23, 4.3], [0.57, 9.06, 2.92], [9.57, 2.47, 2.47], [6.1, 7.41, 3.3], [10.2, 10.84, 5.46], [10.78, 5.46, 3.23], [3.04, 6.33, 5.25], [4.09, 6.04, 8.85], [2.35, 0.4, 7.59]], "O": [[0.36, 10.72, 7.35], [9.5, 4.44, 1.76], [3.99, 0.55, 9.04], [7.3, 7.54, 5.21], [10.8, 3.7, 6.9], [5.49, 9.23, 4.13], [5.66, 2.74, 4.25], [0.4, 6.6, 7.95], [6.01, 8.97, 7.18], [1.83, 10.58, 3.34], [3.1, 2.58, 10.6], [10.06, 7.43, 3.2], [4.28, 9.41, 0.15], [4.1, 6.31, 3.33], [7.61, 4.95, 10.56], [4.14, 0.58, 2.17], [8.48, 9.63, 4.48], [9.23, 1.61, 6.52], [9.38, 0.78, 9.57], [8.1, 8.12, 10.09], [9.36, 5.83, 5.5], [7.13, 8.96, 1.84], [6.69, 10.33, 9.75], [4.04, 10.5, 6.52], [1.56, 5.47, 1.97], [0.29, 3.46, 3.74], [2.04, 10.8, 0.11], [2.77, 2.42, 7.26], [3.0, 3.08, 2.64], [0.66, 4.24, 10.51], [2.55, 6.96, 10.22], [10.02, 0.43, 3.31], [0.69, 2.02, 1.53], [0.73, 1.5, 5.23], [9.27, 3.83, 9.13], [3.37, 1.42, 4.69], [0.94, 1.83, 9.11], [5.54, 6.92, 1.21], [7.31, 5.98, 7.64], [6.53, 5.47, 4.16], [7.56, 3.84, 6.56], [2.38, 4.86, 8.61], [1.05, 5.9, 5.07], [3.88, 4.4, 5.22], [7.06, 0.79, 3.37], [5.67, 7.44, 9.42], [10.36, 6.48, 10.62], [5.89, 1.54, 0.45], [4.12, 6.83, 7.0], [0.14, 8.87, 5.32], [2.08, 8.3, 1.57], [7.15, 2.08, 8.88], [9.99, 9.52, 1.29], [8.57, 1.11, 1.11], [3.73, 5.04, 0.53], [2.52, 9.02, 8.27], [7.05, 0.25, 6.22], [3.0, 8.42, 5.24], [8.67, 2.88, 4.34], [0.31, 9.03, 9.83], [9.04, 8.4, 7.17], [5.74, 3.88, 2.05], [5.38, 4.46, 9.34], [5.52, 2.26, 6.79]], "Sn": [[8.39, 10.42, 2.51], [3.14, 6.63, 1.56], [7.17, 2.12, 5.51], [10.05, 2.17, 8.26], [1.75, 1.75, 3.51], [5.65, 1.83, 2.45], [7.34, 7.87, 8.21], [7.26, 4.08, 8.59], [2.35, 8.95, 10.35], [3.98, 0.7, 0.14], [6.18, 8.7, 0.05], [5.77, 4.98, 0.42], [2.01, 3.67, 1.04], [9.31, 7.84, 5.09]]}}, "density": {"method": "The volume that VASP's r²SCAN+rVV10 gave after the learned potential's quench.", "known_error": "It was 4% from the measured density (root mean square) in 45 oxide glasses and dense films.", "g_per_cm3": 6.33}, "thermal_conductivity": {"method": "Calculated by the harmonic theory of Allen and Feldman, in r²SCAN+rVV10 without spin, by our plane-wave PAW DFT code. That relaxed the cell's atoms again at its volume, to 0.003 eV/Å, and found its force constants by perturbation theory, at 500 eV and Γ. They were interpolated to 4×4×4 wavevectors, with the long-ranged forces of the Born charges. A mode's diffusivity sums its couplings to the others by the heat flux, and we gave that sum's delta function a Gaussian's standard deviation of 1 meV, which is four spacings of the lower half of the modes. The modes have Bose–Einstein statistics, and the structure is frozen at every temperature. Anharmonicity, the long free paths of sound waves, any electrons' heat and a film's interfaces are left out.", "known_error": "It usually reads low, and it failed its check on films. For about 55 bulk oxide glasses at room temperature, it gave a median 0.8 of the measured value, and 0.65 to 1.1 for eight in ten. About a quarter of those were measured as diffusivities, which we multiplied by our own heat capacities. For 19 oxide and nitride films the median was 0.8 too, but that range was 0.5 to 1.6, and it predicted the changes between one laboratory's films no better than assuming none. In–Zn and In–Ga–Zn oxides read 0.45 to 0.75, and no oxide of Hf or Zr could be checked. Other temperatures are nearly unchecked, and the cold values can be much lower still, as Si₃N₄'s was at 100 K.", "at_300_k_w_per_m_k": 0.812, "along_x_y_and_z_at_300_k_w_per_m_k": [0.744, 0.848, 0.845], "by_temperature_w_per_m_k": {"100 K": 0.44, "150 K": 0.587, "200 K": 0.69, "250 K": 0.762, "300 K": 0.812, "400 K": 0.874, "500 K": 0.908, "600 K": 0.929}}, "dielectric_response": {"method": "Perturbation theory in r²SCAN+rVV10 by our DFT code, on a shifted 2×2×2 mesh, with the ions' part from the harmonic modes at Γ. One soft mode can dominate that part in a cell.", "known_error": "These weren't themselves checked against measurements. In 356 oxide cells both constants were a median 2% above those of a method in VASP, whose static constant erred by about 25% against measured oxides. That one was 1.6 to 1.8 times too high for five of nine films with much La or Zr, and only 0.4 to 0.6 of the four highest measured constants, those of Nb₂O₅, SrTa₂O₆, LaLuO₃ and a bismuth borate.", "electronic_dielectric_constant": 4.2, "static_dielectric_constant": 15.4, "mean_born_charges_e": {"Ga": 3.05, "In": 3.33, "O": -2.08, "Sn": 4.04}}, "run_times": ["r²SCAN+rVV10 relaxation, perturbation theory with a field and Allen–Feldman sums in our DFT code (102 atoms): 658 s on 16 vCPUs (AMD EPYC)."]}